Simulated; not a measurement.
{"formula": "RhSbSe", "space_group": "P2_13", "property": "point defect", "of": {"defect": "Rh vacancy"}, "method": {"name": "r²SCAN supercell at one k-point, searched from several starting structures in PBEsol, corrected for its size, and set against HSE06's band edges", "program": "VASP 6.6.1, with our DFT code for the band edges and the permittivity, and pydefect 0.10.1 for the correction", "known_error": "This sort of defect wasn't checked systematically, but donors' levels deeper than 0.1 eV were 0.4 eV from measured ones on average, and anion vacancies' 0.6 eV; formation energies were 0.5 eV off for Schottky and Frenkel pairs, nearly all in halides, and a like calculation of neutral oxygen vacancies was 0.8 eV off."}, "caution": "Some of these results are doubtful; see the notes after them.", "values": {"host_band_gap_eV": 1.19, "stable_charges": null, "transition_levels": [{"charges": "+1/0", "above_valence_band_eV": null, "below_conduction_band_eV": null}, {"charges": "0/-1", "above_valence_band_eV": 0.59, "below_conduction_band_eV": 0.6}, {"charges": "-1/-2", "above_valence_band_eV": 0.92, "below_conduction_band_eV": 0.27}, {"charges": "-2/-3", "above_valence_band_eV": 0.96, "below_conduction_band_eV": 0.23}], "formation_energy_with_fermi_level_at_valence_band_top_eV": {"+1": null, "0": 2.21, "-1": 2.81, "-2": 3.73, "-3": 4.69}, "formation_energy_with_fermi_level_in_mid_gap_eV": null, "growth_for_these_energies": {"favours_the_defect": "most", "chemical_potentials_from_elements_at_0_K_eV": {"Rh": -1.39}, "in_equilibrium_with": ["solid RhSb₃ from the Materials Project", "solid Sb₂Se₃ from the Materials Project"]}, "opposite_growth": {"chemical_potentials_from_elements_at_0_K_eV": {"Rh": -0.06}, "in_equilibrium_with": ["solid Rh₃Sb₂ from our own calculations", "solid Rh₃Se₄ (structure by analogy)"], "adds_to_formation_energy_eV": 1.33}, "unpaired_electrons": {"+1": 0, "0": 1, "-1": null, "-2": 1, "-3": 0}, "capture_of_a_carrier": {"charge_before": 0, "captures": "electron", "zero_phonon_line_eV": 0.6, "relaxation_energy_eV": 0.06, "mean_phonon_energy_meV": null, "huang_rhys_factor": null, "classical_barrier_to_nonradiative_capture_eV": null, "emission_peak_if_radiative_eV": 0.54, "emission_width_at_300_K_eV": 0.13}}, "structure": {"cell": {"a": 6.224}, "sites": [["Rh", "4a", 0.2539, 0.2539, 0.2539], ["Sb", "4a", 0.6271, 0.6271, 0.6271], ["Se", "4a", 0.8713, 0.8713, 0.8713]], "relaxed_in": "r²SCAN", "starting_structure": "a calculated one from the Materials Project"}, "ground_state": {"method": "r²SCAN", "program": "our DFT code", "energy_above_hull_meV_per_atom": 0, "magnetic_order": "none"}, "notes_on_the_results": {"notes": ["Charges from +3 to −3 were calculated, in a supercell of 48 atoms whose images lie 10.8 Å apart. There, at one mean-value k-point, away from Γ, VASP relaxed 24 defect structures with PBEsol, and then, with r²SCAN, the best at each charge that the defect held. A relaxation stops, often at its first step in the second functional, once it is predicted to gain under 4 meV more in the first or 8 meV in the second, and that gain is counted. One that runs out of steps may have up to 50 meV left. The size correction (after Kumagai and Oba) uses a static permittivity of 25.", "Aligned by the mean electrostatic potential, HSE06's valence-band top lies 0.24 eV below r²SCAN's, and its conduction-band bottom 0.07 eV above r²SCAN's, whose gap is 0.89 eV with the supercell's settings. These values leave out spin–orbit coupling, which narrows the ground state's gap by 0.05 eV. Unless it is said below, a deep level stays put while those edges move, so its depth changes by that edge's shift.", "At a charge of −2 and −3 the electron has a wide orbital made of the band's own states, so that electron's energy is counted from the conduction-band bottom, and moves with it from r²SCAN to HSE06.", "At a charge of 0, with one unpaired electron and 61% of the atoms' spin on three Sb and three Rh, its 3 nearest Se (at first 2.57 Å away) move about 0.05 Å outwards, and its 3 nearest Sb (at first 2.61 Å away) move by under 0.05 Å on average. At a charge of +3, its 3 nearest Se (at first 2.57 Å away) move by under 0.05 Å on average, and its 3 nearest Sb (at first 2.61 Å away) move about 0.35 Å outwards. At a charge of −1, with two unpaired electrons, its 3 nearest Se (at first 2.57 Å away) move about 0.05 Å outwards, and its 3 nearest Sb (at first 2.61 Å away) move by under 0.05 Å on average. At a charge of −2, with one unpaired electron and 52% of the atoms' spin on three Sb and three Rh, its 3 nearest Se (at first 2.57 Å away) move about 0.05 Å outwards, and its 3 nearest Sb (at first 2.61 Å away) move about 0.05 Å inwards. At a charge of −3, its 3 nearest Se (at first 2.57 Å away) move about 0.05 Å outwards, and its 3 nearest Sb (at first 2.61 Å away) move about 0.1 Å inwards.", "At a charge of 0 the defect can capture an electron from the conduction-band bottom, which frees 0.60 eV. The atoms then move, by 1.2 amu^½ Å in mass-weighted distance, and give 0.06 eV to phonons, so the emission peaks at 0.54 eV. They relax too little within the cell for the phonons' energy to be told from noise, but by a classical estimate the band is 0.13 eV wide at half its height at 300 K. As it came, that energy is 19 meV, for a Huang–Rhys factor of 3.1, which is only for information. The two states' parabolas cross 1.2 eV up, which is the classical barrier to capture without light. Any error in HSE06's gap passes into these energies. With so little relaxation the barrier can't be told from noise either. In our tests in GaN, this method's emission peaks were 0.15 to 0.9 eV too low.", "The spin isn't settled, since with no unpaired electrons the charge of −1 lies only about 0.03 eV higher than with two. This method has missed carriers that trap themselves on low-spin Co in its oxides, so it may miss one on Rh here, and a level near a band edge may in truth be deeper. That near the conduction-band bottom, and at so high a charge, (−1/−2) and (−2/−3) may not lie in the gap at all, given the error of the correction for the cell's size.", "The closed shell at a charge of +1 came out unstable beside a stable open one, from whose structure it wasn't started. So a lower form or spin of it may have been missed, and its energy and levels aren't settled. The charge +2 misses being stable by 0.37 eV. But its hole is taken to move with the valence-band top from r²SCAN to HSE06, which adds 0.47 eV, while those at +3 aren't, in much the same structure. So it may be stable, and its energy and levels aren't settled. That charge may be the lowest in mid-gap, so the energy there isn't settled. Two or more of the vacancy's holes can bond the anions around it in many ways, and the search began from few of those. In our tests on cations' vacancies a wider one lowered some states by over 1 eV, and changed the stable charges of 25 of 38, mostly by adding a positive one low in the gap. So at the charges that hold that many holes the energy may be too high, and a stable charge or a level may be missing or wrong. Whether a charge more positive than +1 is stable isn't known, since that turns on an energy that this method can't give.", "These numbers aren't settled, and are only for information. The charges that came out stable are +3, 0, −1, −2 and −3. With the Fermi level at the valence-band top, the formation energy came out at 1.48 eV at a charge of +3, 2.09 eV at +2 and 2.27 eV at +1. Counted from the valence-band top, the runs put the level (+3/0) at 0.24 eV. In mid-gap the formation energy came out at 2.21 eV.", "The charge −2 is stable by only 0.02 eV, which is within this method's error, so it may not be stable at all. Its structure at a charge of +1 isn't described here, and may differ by bonds that are broken or made. Each charge's spin was chosen at a k-point that splits degenerate levels, and in PBEsol unless another came close there, so a higher one may be the true one.", "The remaining notes are on the crystal's structure and ground state.", "Without spin–orbit coupling, a narrow gap in r²SCAN of a compound of Sb, Te, Hg or Tl can be too wide as well as too narrow."]}, "run_times": {"this_property": ["Our DFT code, HSE06 single point with band energies (12 atoms, 54 k-points, bands at 5 k-points): 1.7 min on 16 vCPUs (AMD EPYC).", "Our DFT code, HSE06 single point (12 atoms, 54 k-points): 33 s on 16 vCPUs (AMD EPYC).", "Our DFT code, r²SCAN single point with band energies (12 atoms, 5×5×5 k-mesh, bands at 4 k-points): 10 s on 4 vCPUs (AMD EPYC).", "Our DFT code, r²SCAN DFPT Γ-point phonons, permittivity and Born charges with their ground state (12 atoms, 5×5×5 k-mesh, further k-points of its own for the field's response): 73 s on 16 vCPUs (AMD EPYC).", "pydefect, finite-size charge corrections, 31 runs: 2 to 3 s each on 4 vCPUs, summing to 64 s.", "Its runs, timed or not, include those on the perfect crystal, and any on an element, but not those behind its hull of competing phases."]}}